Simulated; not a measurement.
{"formula": "Nb2IrB2", "space_group": "P4/mbm", "property": "Mössbauer parameters", "of": {"nucleus": "193Ir"}, "method": {"name": "r²SCAN", "program": "dft", "known_error": "These runs use's own PAW data, which differ from the ground state's."}, "notes": ["Spin–orbit coupling is left out, which can move the gradients at and beside Ir. In our tests it moved some heavy elements' by next to nothing, and Bi's in Bi₂Se₃ by over half."], "structure": {"cell": {"a": 5.725, "c": 3.663}, "sites": [["Nb", "4g", 0.174, 0.674, 0], ["Ir", "2b", 0, 0, 0.5], ["B", "4h", 0.3846, 0.8846, 0.5]], "relaxed_in": "r²SCAN", "starting_structure": "a calculated one from the Alexandria database"}, "values": {"sites": {"Ir": {"isomer_shift_mm_per_s": 0.91, "quadrupole_splitting_mm_per_s": -0.9, "Vzz_1e21_V_per_m2": -5.84, "asymmetry": 0, "Vzz_axis": "along c"}}}, "ground_state": {"method": "r²SCAN", "program": "dft", "energy_above_hull_meV_per_atom": 59, "magnetic_order": "none"}, "notes_on_the_results": {"notes": ["The parameters are for atoms at rest. Velocities are for the γ ray of 73 keV. The splitting has the sign of eQVzz, for the ground level's tabulated quadrupole moment Q of +751 mb (Stone, IAEA, INDC(NDS)-0833, 2021).", "By Löwdin's projections in the DFT code, Ir's d orbitals hold 7.72 electrons, and dxy + dx²−y² − (dxz + dyz)/2 − dz² is −0.25, with z along the axis of Vzz. These counts move charge from anions to cations, so they compare only between sites with like neighbours, and to about 0.03 electron. A positive imbalance makes Vzz more positive, but uneven p orbitals, which aren't counted, often outweigh it.", "The isomer shift is against Ir metal, from the density at the nucleus by a straight line that is fitted to the measured shifts of 7 sites. So few sites make the known error itself unsure, and five of them are complex ions, which we calculated in salts of our own choice."]}, "run_times": {"this_property": ["r²SCAN single point with electric field gradients (10 atoms, 3,136 k-points): 95 s on 4 vCPUs (Intel Xeon).", "r²SCAN single point with electric field gradients on a coarser k-mesh as a check (10 atoms, 1,536 k-points): 16 s on 4 vCPUs (Intel Xeon).", "r²SCAN single point (10 atoms, 720 k-points): 30 s on 4 vCPUs (Intel Xeon).", "Together these used 9.4 vCPU-minutes."]}}